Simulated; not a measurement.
{"formula": "Tl2InAlF6", "space_group": "R-3", "property": "orbital make-up of the electronic states", "method": {"name": "r²SCAN, with Löwdin's projections of the states", "program": "our DFT code", "known_error": "In our tests on 61 crystals, our DFT code and VASP agreed within 0.05 eV on a centre and 1 point on a share nine times in ten, but another choice of orbitals often changes a share by 10 to 60% of itself, and typically moves a centre by 0.1 eV, or by 0.3 for an early metal's d and 0.7 for a metal's p."}, "notes": ["Our DFT code projects the states on free atoms' orbitals, made orthogonal by Löwdin's method, and our own script averages over energy, so counts and shares are approximate.", "A shell's centre is the mean energy of the middle 80% of its filled states, over all its element's atoms, and its marks are the means around their 10% and 90% points. Its count includes its share of the bonds, so a formally empty shell has one too.", "What a shell has below the lowest energy that is counted, as in the 2s bands of N, O and F, is left out, so its count can be short.", "Energies are from the valence-band top, and states are counted down to −12 eV, or −17 for Tl 6s and In 5s. A shell may have gaps between its marks, so its centre is a mean and needn't be a level. Weight in a distant band can pull a mark far out, and the centre too.", "The shares of the highest filled and the lowest empty state are means over any states that are degenerate with them. Those within 0.3 eV can differ, since a flatter band nearby can outweigh that state.", "The rest of the states lies in shells that aren't named, such as most elements' outer s, or in no orbital, as between the atoms.", "These states are calculated without spin–orbit coupling, which would split In 5p and Tl 6p.", "The remaining notes are on the crystal's structure and ground state.", "Without spin–orbit coupling, the gap in r²SCAN of a halide of Tl or Pb is typically about 10% too narrow.", "With spin–orbit coupling a gap in r²SCAN is usually too narrow, so it needn't be nearer the real one than the gap without."], "values": {"filled_shells": {"Tl 6s": {"electrons_per_atom": 1.8, "centre_eV": -3.3, "lower_mark_eV": -5.7, "upper_mark_eV": -1.6}, "Tl 6p": {"electrons_per_atom": 0.5, "centre_eV": -3.91, "lower_mark_eV": -5.5, "upper_mark_eV": -0.9}, "In 5s": {"electrons_per_atom": 1.7, "centre_eV": -1.3, "lower_mark_eV": -5.7, "upper_mark_eV": -0.2}, "In 5p": {"electrons_per_atom": 0.5, "centre_eV": -4.64, "lower_mark_eV": -6.2, "upper_mark_eV": -2.4}, "Al 3p": {"electrons_per_atom": 0.5, "centre_eV": -5.38, "lower_mark_eV": -5.8, "upper_mark_eV": -3.9}, "F 2p": {"electrons_per_atom": 5.6, "centre_eV": -4.06, "lower_mark_eV": -5.8, "upper_mark_eV": -2.6}}, "shares_within_0.3_eV_of_the_valence_band_top_percent": {"In 5s": 61, "F 2p": 21, "Tl 6s": 9, "Tl 6p": 5, "Al 3p": 1, "the rest": 3}, "shares_within_0.3_eV_of_the_conduction_band_bottom_percent": {"Tl 6p": 53, "In 5p": 28, "F 2p": 6, "Tl 6s": 3, "the rest": 9}, "shares_of_the_highest_filled_state_percent": {"In 5s": 65, "F 2p": 16, "Tl 6s": 16, "the rest": 2}, "shares_of_the_lowest_empty_state_percent": {"Tl 6p": 56, "In 5p": 28, "F 2p": 6, "the rest": 10}}, "structure": {"cell": {"a": 6.436, "c": 14.138}, "sites": [["Tl", "6c", 0, 0, 0.2533], ["In", "3a", 0, 0, 0], ["Al", "3b", 0, 0, 0.5], ["F", "18f", 0.0605, 0.2535, 0.5753]], "relaxed_in": "r²SCAN", "starting_structure": "a calculated one from the Alexandria database"}, "ground_state": {"method": "r²SCAN", "program": "our DFT code", "energy_above_hull_meV_per_atom": 46, "magnetic_order": "none"}, "run_times": {"this_property": ["Our DFT code, r²SCAN single point with density of states (10 atoms, 5×5×5 k-mesh, 11×11×11 k-mesh for the density of states): 7 s on 16 vCPUs (AMD EPYC)."]}}